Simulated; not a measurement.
{"formula": "Ba6PtRu2O12Cl2", "space_group": "P-3m1", "property": "phonon spectrum", "method": {"name": "harmonic phonons by finite displacements in r²SCAN", "program": "The DFT code for the forces and phonopy 4.13 for the interpolation, with our own scripts for the force constants and sums", "known_error": "In our tests of r²SCAN on magnetic insulators, mostly with a U, the highest optical frequency at Γ, without any longitudinal shift, was typically 1% from the measured one and at worst 35% (17 crystals), and the entropy, which lacks the spins' part, up to 22% too low (4)."}, "notes": ["The force constants are from frozen waves at 6 distinct wavevectors, on a superlattice that is at least 11 Å across.", "Its magnetic state has less symmetry than its space group, as has any distortion that comes with it, which can split modes, and where it makes two kinds of one named point, the softer is listed.", "The LO–TO splitting is from Born charges and ε∞ found by perturbation theory with PBEsol+U, on the crystal as relaxed in PBEsol+U, with a U of 3.5 eV on Ru, so the longitudinal modes and the highest frequency are less sure than the rest.", "The sums over the modes are given whether or not the crystal survives to each temperature, and leave out anharmonicity, thermal expansion and the spins' part.", "An instability between the calculated wavevectors could be missed, as could a weak one to a uniform strain.", "The Debye temperature is that of a Debye spectrum with the same mean frequency, and can lie far from the usual one, which rests on the sound waves.", "The dispersion's lines are in the reciprocal axes of the conventional cell, and run from Γ up to the wave that doubles the primitive cell. A point with * is interpolated, which is least sure for the lowest branches, and can make a real mode imaginary. At ζ = 0 the longitudinal modes have their shift for that direction. The moments make some equivalent directions unlike. Each line is only one of those, and its indices don't say which.", "The values leave out spin–orbit coupling.", "The remaining notes are on the crystal's structure and ground state.", "The magnetic orders were compared without spin–orbit coupling, which is strong on Ru, and can change which is lowest.", "r²SCAN can choose the wrong magnetic order, or give one to a crystal that really has none."], "caution": "The crystal's structure or ground state is in some doubt; see the notes after the results.", "values": {"has_imaginary_modes": false, "highest_frequency_cm-1": 773, "optical_frequencies_at_gamma_cm-1": [30, 30, 64, 65, 65, 71, 74, 79, 79, 85, 85, 86, 86, 97, 97, 100, 103, 103, 104, 104, 111, 111, 114, 115, 115, 116, 123, 133, 172, 177, 197, 198, 208, 209, 233, 234, 256, 278, 299, 300, 301, 302, 322, 323, 342, 347, 357, 357, 372, 372, 395, 396, 504, 505, 551, 551, 586, 586, 613, 620, 626, 627, 628, 628, 745, 773], "frequencies_at_zone_boundary_cm-1": {"A": [13, 13, 24, 24, 36, 62, 71, 71, 72, 72, 74, 77, 85, 86, 86, 86, 86, 97, 97, 103, 103, 104, 104, 109, 111, 111, 115, 115, 118, 123, 155, 180, 187, 197, 198, 208, 224, 233, 234, 260, 278, 299, 300, 301, 302, 322, 323, 347, 353, 357, 357, 372, 372, 395, 396, 505, 522, 551, 551, 586, 586, 620, 625, 626, 627, 628, 628, 773, 773], "L": [45, 48, 57, 64, 66, 68, 72, 74, 75, 76, 76, 82, 83, 86, 89, 90, 92, 96, 105, 108, 114, 115, 121, 126, 128, 132, 133, 143, 154, 163, 166, 170, 174, 179, 199, 231, 231, 240, 241, 253, 281, 283, 300, 314, 315, 323, 326, 330, 358, 359, 361, 392, 395, 396, 410, 451, 454, 550, 551, 586, 602, 603, 611, 629, 630, 695, 708, 727, 736], "M": [48, 48, 57, 64, 66, 67, 68, 72, 75, 76, 82, 83, 86, 86, 88, 89, 92, 100, 104, 106, 108, 116, 124, 126, 129, 134, 135, 143, 154, 164, 165, 170, 174, 179, 199, 229, 231, 241, 241, 256, 280, 284, 301, 314, 315, 323, 327, 331, 359, 359, 361, 392, 395, 397, 410, 451, 455, 550, 551, 587, 601, 603, 611, 630, 631, 698, 706, 731, 735]}, "dispersion_cm-1": {"(ζ, 0, 0)": {"ζ = 0": [0, 0, 0, 30, 30, 65, 65, 66, 71, 74, 79, 79, 85, 85, 86, 86, 97, 100, 100, 103, 103, 104, 106, 111, 111, 114, 115, 115, 123, 133, 172, 176, 177, 197, 198, 208, 209, 234, 235, 257, 278, 299, 300, 301, 307, 322, 323, 342, 347, 357, 366, 372, 372, 395, 396, 504, 505, 551, 561, 586, 586, 613, 620, 627, 627, 628, 695, 745, 773], "ζ = 1/4*": [26, 40, 49, 57, 58, 63, 67, 69, 71, 77, 82, 85, 85, 91, 91, 92, 93, 98, 100, 104, 110, 111, 113, 114, 116, 124, 125, 126, 138, 151, 169, 170, 175, 188, 198, 212, 223, 233, 245, 251, 285, 294, 296, 311, 313, 324, 329, 333, 344, 356, 369, 380, 386, 394, 401, 476, 479, 551, 566, 582, 587, 610, 617, 629, 630, 673, 703, 736, 752], "ζ = 1/2": [48, 48, 57, 64, 66, 67, 68, 72, 75, 76, 82, 83, 86, 86, 88, 89, 92, 100, 104, 106, 108, 116, 124, 126, 129, 134, 135, 143, 154, 164, 165, 170, 174, 179, 199, 229, 231, 241, 241, 256, 280, 284, 301, 314, 315, 323, 327, 331, 359, 359, 361, 392, 395, 397, 410, 451, 455, 550, 551, 587, 601, 603, 611, 630, 631, 698, 706, 731, 735]}, "(ζ, ζ, 0)": {"ζ = 0": [0, 0, 0, 30, 30, 65, 65, 66, 71, 74, 79, 79, 85, 85, 86, 86, 97, 100, 100, 103, 103, 104, 106, 111, 111, 114, 115, 115, 123, 133, 172, 176, 177, 197, 198, 208, 209, 233, 235, 257, 278, 299, 300, 301, 307, 322, 323, 342, 347, 357, 366, 372, 372, 395, 396, 504, 505, 551, 561, 586, 586, 613, 620, 627, 627, 628, 696, 745, 773], "ζ = 1/3*": [50, 50, 52, 63, 66, 66, 70, 70, 77, 77, 86, 88, 89, 89, 92, 92, 101, 104, 104, 107, 107, 123, 129, 129, 133, 136, 136, 145, 146, 146, 160, 172, 172, 183, 211, 211, 238, 247, 248, 248, 288, 288, 304, 314, 314, 319, 319, 342, 343, 367, 367, 390, 391, 410, 410, 441, 444, 547, 568, 568, 606, 606, 606, 633, 633, 704, 719, 719, 724], "ζ = 1/2": [48, 48, 57, 64, 66, 67, 68, 72, 75, 76, 82, 83, 86, 86, 88, 89, 92, 100, 104, 106, 108, 116, 124, 126, 129, 134, 135, 143, 154, 164, 165, 170, 174, 179, 199, 229, 231, 241, 241, 256, 280, 284, 301, 314, 315, 323, 327, 331, 359, 359, 361, 392, 395, 397, 410, 451, 455, 550, 551, 587, 601, 603, 611, 630, 631, 698, 706, 731, 735]}, "(0, 0, ζ)": {"ζ = 0": [0, 0, 0, 30, 30, 65, 65, 65, 74, 75, 79, 79, 85, 85, 86, 86, 97, 97, 100, 103, 103, 104, 104, 111, 111, 114, 115, 115, 117, 123, 139, 177, 197, 198, 208, 209, 210, 233, 234, 260, 278, 299, 300, 301, 302, 322, 323, 347, 353, 357, 357, 372, 372, 395, 395, 505, 519, 551, 551, 586, 586, 620, 623, 626, 627, 627, 628, 772, 773], "ζ = 1/4*": [8, 8, 23, 27, 27, 64, 67, 67, 74, 75, 76, 76, 85, 85, 86, 86, 94, 97, 97, 103, 103, 104, 104, 110, 111, 111, 115, 115, 118, 123, 148, 177, 196, 197, 198, 208, 220, 233, 234, 260, 278, 299, 300, 301, 302, 322, 323, 347, 353, 357, 357, 372, 372, 395, 395, 505, 521, 551, 551, 586, 586, 620, 624, 626, 627, 628, 628, 772, 773], "ζ = 1/2": [13, 13, 24, 24, 36, 62, 71, 71, 72, 72, 74, 77, 85, 86, 86, 86, 86, 97, 97, 103, 103, 104, 104, 109, 111, 111, 115, 115, 118, 123, 155, 180, 187, 197, 198, 208, 224, 233, 234, 260, 278, 299, 300, 301, 302, 322, 323, 347, 353, 357, 357, 372, 372, 395, 396, 505, 522, 551, 551, 586, 586, 620, 625, 626, 627, 628, 628, 773, 773]}}, "density_of_states": {"bin_width_cm-1": 40, "percent_of_modes": [1, 13, 20, 9, 6, 5, 3, 7, 7, 6, 2, 2, 1, 2, 3, 6, 0, 2, 3, 0]}, "mean_frequency_cm-1": 269, "mean_frequency_by_element_cm-1": {"Ba": 95, "Pt": 194, "Ru": 264, "O": 390, "Cl": 109}, "debye_temperature_of_the_mean_frequency_K": 516, "widest_gap_cm-1": 29, "branch_groups": [{"branches": 40, "range_cm-1": [0, 260], "kinetic_energy_percent": {"Ba": 45, "O": 25, "Cl": 15}}, {"branches": 15, "range_cm-1": [278, 411], "kinetic_energy_percent": {"O": 89}}, {"branches": 2, "range_cm-1": [440, 522], "kinetic_energy_percent": {"O": 83, "Ru": 15}}, {"branches": 12, "range_cm-1": [547, 773], "kinetic_energy_percent": {"O": 92}}], "zero_point_energy_meV_per_atom": 50.1, "vibrational_free_energy_meV_per_atom": {"50 K": 49, "100 K": 46, "200 K": 29, "298 K": 4, "600 K": -112, "1000 K": -323}, "vibrational_entropy_J_per_K_mol_atoms": {"50 K": 3.7, "100 K": 10.2, "200 K": 20.7, "298 K": 28.5, "600 K": 44.3, "1000 K": 56.6}, "isochoric_heat_capacity_J_per_K_mol_atoms": {"50 K": 6.6, "100 K": 12.2, "200 K": 18.1, "298 K": 20.9, "600 K": 23.7, "1000 K": 24.5}, "isochoric_specific_heat_at_298_K_J_per_g_K": 0.324, "mean_on_site_force_constant_N_per_m": {"Ba": 86, "Pt": 703, "Ru": 598, "O": 178, "Cl": 30}, "rms_displacement_along_one_axis_at_298_K_Å": {"Ba": 0.1, "Pt": 0.073, "Ru": 0.08, "O": 0.11, "Cl": 0.168}, "rms_displacement_along_one_axis_at_0_K_Å": {"Ba": 0.039, "Pt": 0.028, "Ru": 0.033, "O": 0.062, "Cl": 0.072}, "rms_displacement_by_axis_at_298_K_Å": {"Ba": {"c": 0.108, "perpendicular to c": 0.097}, "Pt": {"c": 0.083, "perpendicular to c": 0.067}, "Ru": {"c": 0.091, "perpendicular to c": 0.074}, "O": {"c": 0.115, "perpendicular to c": 0.108}, "Cl": {"c": 0.106, "perpendicular to c": 0.191}}}, "structure": {"cell": {"a": 5.825, "c": 15.143}, "sites": [["Ba", "2d", "1/3", "2/3", 0.081], ["Ba", "2d", "1/3", "2/3", 0.3644], ["Ba", "2d", "1/3", "2/3", 0.7863], ["Pt", "1a", 0, 0, 0], ["Ru", "2c", 0, 0, 0.1816], ["O", "6i", 0.1517, 0.8483, 0.9133], ["O", "6i", 0.1609, 0.8391, 0.2424], ["Cl", "2d", "1/3", "2/3", 0.5775]], "relaxed_in": "r²SCAN", "starting_structure": "a measured one from the Crystallography Open Database"}, "ground_state": {"method": "r²SCAN", "program": "dft", "energy_above_hull_meV_per_atom": 1, "magnetic_order": "antiferromagnetic"}, "notes_on_the_results": {"notes": ["The optical frequencies at Γ are without the shift of the longitudinal modes, which takes none above the highest.", "The zone's boundary is listed only where a wave doubles the cell. The softest mode there has 57% of its kinetic energy on Ba, 15% on Pt, 14% on Ru and 13% on O, and moves the atoms mostly perpendicular to c.", "The forces are those of its calculated antiferromagnetic order at 0 K.", "The remaining notes are on the crystal's structure and ground state.", "A non-collinear magnetic order, of which none was calculated, is likely to be lower.", "Without a U, the gap in r²SCAN of a compound with moments on an open d shell can be several times too narrow."]}, "run_times": {"this_property": ["r²SCAN single point, 183 runs (spin-polarised): from 58 s (46 atoms, 32 k-points) to 4.9 min (92 atoms, 16 k-points) on 16 vCPUs, summing to 6.2 h.", "PBEsol+U single point, 2 runs (46 atoms, spin-polarised): 14 s (15 k-points) and 25 s (48 k-points) on 16 vCPUs (AMD EPYC).", "PBEsol+U relaxation (46 atoms, 15 k-points, spin-polarised, 7 steps): 29 s on 16 vCPUs (AMD EPYC).", "PBEsol+U single point with band energies, 2 runs (46 atoms, 48 k-points, spin-polarised): 50 s (bands at 30 k-points) and 65 s (bands at 41 k-points) on 16 vCPUs.", "PBEsol+U DFPT permittivity and Born charges with their ground state (46 atoms, 36 k-points, further k-points of its own for the field's response, spin-polarised): 3.8 min on 16 vCPUs (Intel Xeon).", "phonopy, phonon spectrum and thermal properties from given force constants (23 atoms): 7 s on 4 vCPUs (AMD EPYC).", "phonopy, phonon density of states from given force constants (23 atoms): 4 s on 4 vCPUs (AMD EPYC).", "phonopy, phonon dispersion from given force constants (23 atoms): 2 s on 4 vCPUs (AMD EPYC).", "Together these used 101 vCPU-hours."]}}